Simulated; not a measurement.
{"formula": "TeSO4", "space_group": "Cc", "property": "band gap under pressure", "method": {"name": "r²SCAN, from cells of slightly less and more volume with the shape and atoms relaxed, at 0 K", "program": "dft", "known_error": "In our tests of r²SCAN on nine mostly stiff crystals without moments, the gap's dE/d ln V was on average 1.0 eV from the measured one and its dE/dP 7 meV per GPa, though a soft crystal's error per GPa can be many times that."}, "notes": ["The slopes leave out spin–orbit coupling, which can change them.", "The remaining notes are on the crystal's structure and ground state.", "The gap in r²SCAN is typically 20 to 30% too narrow, by our tests.", "With spin–orbit coupling a gap in r²SCAN is usually too narrow, so it needn't be nearer the real one than the gap without."], "caution": "Some of these results are doubtful; see the notes after them.", "values": {"gap_slope_with_pressure_meV_per_GPa": 31.6, "gap_slope_with_log_volume_eV": -0.77, "least_direct_gap_slope_with_log_volume_eV": -0.93, "hydrostatic_bulk_modulus_GPa": 24.3}, "structure": {"cell": {"a": 7.761, "b": 12.311, "c": 4.414, "beta": 120.8}, "sites": [["Te", "4a", 0, 0.1126, 0], ["S", "4a", 0.0228, 0.3736, 0.2621], ["O", "4a", -0.0015, 0.2534, 0.3208], ["O", "4a", 0.2083, 0.368, 0.1815], ["O", "4a", 0.3569, 0.0963, 0.401], ["O", "4a", 0.4788, 0.451, 0.8715]], "relaxed_in": "r²SCAN", "starting_structure": "a calculated one from the Alexandria database"}, "ground_state": {"method": "r²SCAN", "program": "dft", "energy_above_hull_meV_per_atom": 90, "band_gap_eV": 3.34, "band_gap_with_spin_orbit_eV": 3.19, "magnetic_order": "none"}, "notes_on_the_results": {"notes": ["With 2% less and more volume (steps of 0.02 in ln V), and the shape and atoms relaxed, the pressure changes by +0.52 and −0.45 GPa, which is a bulk modulus of 24.3 GPa. Each 1% of volume changes a by 0.23%, b by 0.31% and c by 0.45%, and the angles too.", "The r²SCAN gap changes by +16 meV when squeezed and by −15 meV when stretched, so dE/d ln V is −0.77 eV and dE/dP is 31.6 meV per GPa.", "The least direct gap changes by +19 meV when squeezed and by −19 meV when stretched, so its dE/d ln V is −0.93 eV and its dE/dP is 38.4 meV per GPa.", "A slope of under 1 eV in the volume is within the method's error, so even its sign is unsure."]}, "run_times": {"this_property": ["r²SCAN relaxation in a fixed cell, 9 runs (12 atoms, 192 k-points): from 21 s (4 steps) to 37 s (8 steps) on 16 vCPUs (AMD EPYC), summing to 4.3 min.", "r²SCAN single point with band energies, 3 runs (12 atoms, 54 k-points, bands at 57 k-points): 19 to 26 s each on 4 vCPUs (AMD EPYC), summing to 69 s.", "Together these used 73 vCPU-minutes."]}}